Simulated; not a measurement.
{"formula": "Cs2HfF6", "space_group": "P-3m1", "property": "surface energy and band edges", "of": {"face": "(1 0 -1 0)", "termination": "Cs, with F at 0.17 Å beneath it as cut"}, "method": {"name": "r²SCAN on a slab, with HSE06 for the band edges that are marked so", "program": "dft", "known_error": "In our tests on ten faces, ionisation energies were on average 0.4 eV off in HSE06 and 0.8 in r²SCAN, and up to 1.1 and 1.7 too low (MgO), and seven faces' affinities 0.3 and 0.4 eV off on average, and up to 0.9 and 1.2; the surface energy is untested."}, "notes": ["The cut breaks 25.2 Cs–F (3.10 to 3.30 Å) bonds per nm², for the two new faces together.", "The slab is bare and stoichiometric. A learned potential (PET-OMat) chose its cut and starting positions, from which r²SCAN relaxed it, with its middle held. A reconstruction may have been missed.", "The values leave out spin–orbit coupling.", "The remaining notes are on the crystal's structure and ground state.", "The gap of a halide in r²SCAN is typically 25 to 35% too narrow, by our tests."], "caution": "Some of these results are doubtful; see the notes after them.", "structure": {"cell": {"a": 6.382, "c": 4.982}, "sites": [["Cs", "2d", "1/3", "2/3", 0.3033], ["Hf", "1a", 0, 0, 0], ["F", "6i", 0.1514, 0.8486, 0.7778]], "relaxed_in": "r²SCAN", "starting_structure": "a measured one from the Crystallography Open Database", "slab": {"atoms": 36, "thickness_A": 22.1, "surface_cell": {"a": 4.98, "b": 6.38, "gamma": 90.0}}}, "values": {"surface_energy_J_per_m2": 0.2, "ionisation_energy_eV": 7.74, "electron_affinity_eV": -0.53, "ionisation_energy_hse06_eV": 8.82, "electron_affinity_hse06_eV": -0.75, "tensile_surface_stress_averaged_over_directions_N_per_m": 0.2, "outer_atoms_move_out_from_slab_middle_A": {"Cs": -0.19}}, "ground_state": {"method": "r²SCAN", "program": "dft", "energy_above_hull_meV_per_atom": 0, "magnetic_order": "none"}, "notes_on_the_results": {"notes": ["The slab's lowest empty level lies 0.7 eV below the crystal's conduction band. It isn't counted as a state of the face, since it is bound by under 0.7 eV, if at all, and so probably spreads into the vacuum.", "The gap is wider than any in our tests, so the band edges may be off by more than in those.", "The remaining notes are on the crystal's structure and ground state.", "Learned potentials relaxed some other structures of this formula and put them higher, and DFT didn't calculate them, so one may still be lower."]}, "run_times": {"this_property": ["The learned potential PET-OMat, first guess at the structure, which DFT may not use (9 atoms): 8 s on 4 vCPUs (AMD EPYC).", "The learned potential PET-OMat, screening and relaxations of candidate slabs, 3 runs (at most 128 atoms): from 42 s (1 face) to 4.1 min (12 faces) on 16 vCPUs, summing to 5.7 min.", "r²SCAN relaxation in a fixed cell, 6 runs (cell with vacuum): from 8 s (36 atoms, 12 k-points, 2 steps) to 29 s (45 atoms, 9 k-points, 6 steps) on 16 vCPUs, summing to 2.1 min.", "r²SCAN single point, 7 runs: from 7 s (9 atoms, 80 k-points) to 30 s (27 atoms, 16 k-points, cell with vacuum) on 4 vCPUs (Intel Xeon), summing to 2.1 min.", "r²SCAN single point, 5 runs (cell with vacuum): from 6 s (27 atoms, 20 k-points) to 23 s (36 atoms, 20 k-points) on 16 vCPUs, summing to 76 s.", "r²SCAN single point with band energies, 3 runs (cell with vacuum): from 16 s (36 atoms, 20 k-points, bands at 22 k-points) to 76 s (45 atoms, 16 k-points, bands at 13 k-points) on 16 vCPUs, summing to 1.9 min.", "r²SCAN single point with band energies, 2 runs (9 atoms, bands at 1 k-point): 5 s (36 k-points) and 5 s (60 k-points) on 4 vCPUs (Intel Xeon).", "HSE06 single point with band energies (9 atoms, 36 k-points, bands at 2 k-points): 20 s on 16 vCPUs (Intel Xeon).", "HSE06 single point, 3 runs (27 atoms, cell with vacuum): from 12 s (4 k-points) to 38 s (6 k-points) on 16 vCPUs, summing to 70 s.", "Together these used 3.5 vCPU-hours.", "These runs were for 3 cuts of its faces together."]}}